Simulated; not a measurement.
{"formula": "Lu2TiO5", "space_group": "Cmcm", "property": "effective masses", "method": {"name": "r²SCAN without spin–orbit coupling or phonons, as the bare bands' conductivity masses, averaged over each edge's carriers at 300 K", "program": "The DFT code and BoltzTraP2 26.3.1"}, "notes": ["A carrier's mass is the harmonic mean over directions.", "The distance to the next band is the least at one k-point, among the states within 0.1 eV of the edge.", "r²SCAN puts lutetium's filled 4f level too high, so it may form the valence top here or mix into it, where a real crystal's doesn't.", "Coordinates of k are in the reciprocal axes of the conventional cell.", "The remaining notes are on the crystal's structure and ground state.", "In a wide-gap oxide of Ti, V, Nb, Ta, Mo or W, the gap in r²SCAN is typically 0 to 15% below the measured edge of absorption, by our tests."], "caution": "Some of these results are doubtful; see the notes after them.", "structure": {"cell": {"a": 4.001, "b": 10.754, "c": 10.31}, "sites": [["Lu", "8f", 0, 0.1428, 0.0691], ["Ti", "4c", 0, 0.8278, 0.25], ["O", "4c", 0, 0.2734, 0.25], ["O", "8f", 0, 0.0501, 0.6226], ["O", "8f", 0, 0.292, 0.5904]], "relaxed_in": "r²SCAN", "starting_structure": "a calculated one from the Materials Project"}, "values": {"electron_mass_mₑ": 5.4, "electron_masses_by_direction_mₑ": {"along a": 3.2, "along c": 6.9, "along b": 10}, "electron_density_of_states_mass_mₑ": 11, "effective_density_of_conduction_states_at_300_K_per_cm3": 9.1e+20, "conduction_bottom_at": "Γ", "distance_to_the_next_conduction_band_eV": 0.0, "hole_mass_mₑ": 1.8, "hole_masses_by_direction_mₑ": {"along c": 1.2, "along a": 2.1, "along b": 2.3}, "hole_density_of_states_mass_mₑ": 2.7, "effective_density_of_valence_states_at_300_K_per_cm3": 1.1e+20, "valence_top_at": "near k = (0.31, 0, 0)", "distance_to_the_next_valence_band_eV": 0.29}, "ground_state": {"method": "r²SCAN", "program": "dft", "energy_above_hull_meV_per_atom": 64, "magnetic_order": "none"}, "notes_on_the_results": {"notes": ["HSE06 puts the conduction bottom near k = (0.33, 1, 0), so the electrons' masses may differ from these.", "The remaining notes are on the crystal's structure and ground state.", "The crystal lies 64 meV per atom above another structure of this formula, one from the Materials Project in space group Pnma."], "on_the_method": {"known_error": "We have no test on bands as narrow as its electrons', whose masses depend strongly on the functional, and whose real carriers often hop as small polarons, while in our tests the holes' masses of nine semiconductors were 13% off HSE06's."}}, "run_times": {"this_property": ["r²SCAN single point with band energies, 2 runs (16 atoms, 48 k-points): 19 s (bands at 1 k-point) and 30 s (bands at 56 k-points) on 4 vCPUs (AMD EPYC).", "r²SCAN single point with band energies, 4 runs (16 atoms, 48 k-points): from 14 s (bands at 260 k-points) to 20 s (bands at 320 k-points) on 16 vCPUs (AMD EPYC), summing to 68 s.", "BoltzTraP2, band interpolation and Boltzmann transport (16 atoms, 10 bands, 554 irreducible k-points): 7 s on 4 vCPUs (Intel Xeon).", "Together these used 22 vCPU-minutes."]}}